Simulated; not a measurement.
{"formula": "Zn2Sn3O8", "space_group": "P6_3mc", "property": "electric field gradients and quadrupole couplings", "method": {"name": "r²SCAN", "program": "dft", "known_error": "In our tests on 74 crystals, 83 quadrupole couplings of various elements lay typically 10% from the measured ones, and within 25% four times in five, though small ones can be far off."}, "notes": ["The gradients are for atoms at rest. Vzz is the tensor's principal value of largest size. A coupling is the size of eQVzz/h, for the isotope's tabulated quadrupole moment Q (Stone, IAEA, INDC(NDS)-0833, 2021). A site's number counts its element's sites in the structure's order.", "Spin–orbit coupling is left out, which can move the gradients at and beside Sn. In our tests it moved some heavy elements' by next to nothing, and Bi's in Bi₂Se₃ by over half.", "The remaining notes are on the crystal's structure and ground state.", "The gap of an oxide of Zn, Cd, In or tetravalent Sn in r²SCAN is often half the real one."], "caution": "The crystal's structure or ground state is in some doubt; see the notes after the results.", "values": {"sites": {"Zn1": {"Vzz_1e21_V_per_m2": 4.0, "asymmetry": 0.0, "Vzz_axis": "along c (towards a neighbouring O)", "isotope": "67Zn", "quadrupole_coupling_size_MHz": 11.8, "highest_NQR_line_MHz": 3.54}, "Zn2": {"Vzz_1e21_V_per_m2": 1.91, "asymmetry": 0.0, "Vzz_axis": "along c", "isotope": "67Zn", "quadrupole_coupling_size_MHz": 5.63, "highest_NQR_line_MHz": 1.69}, "Sn": {"Vzz_1e21_V_per_m2": 10.0, "asymmetry": 0.23}, "O1": {"Vzz_1e21_V_per_m2": -5.2, "asymmetry": 0.0, "isotope": "17O", "quadrupole_coupling_size_MHz": 3.22, "highest_NQR_line_MHz": 0.965}, "O2": {"Vzz_1e21_V_per_m2": -0.62, "asymmetry": 0.0, "isotope": "17O", "quadrupole_coupling_size_MHz": 0.382, "highest_NQR_line_MHz": 0.115}, "O3": {"Vzz_1e21_V_per_m2": -9.49, "asymmetry": 0.25, "isotope": "17O", "quadrupole_coupling_size_MHz": 5.87, "highest_NQR_line_MHz": 1.74}, "O4": {"Vzz_1e21_V_per_m2": -4.91, "asymmetry": 0.12, "isotope": "17O", "quadrupole_coupling_size_MHz": 3.04, "highest_NQR_line_MHz": 0.908}}}, "structure": {"cell": {"a": 6.249, "c": 9.31}, "sites": [["Zn", "2b", "1/3", "2/3", 0], ["Zn", "2b", "1/3", "2/3", 0.3648], ["Sn", "6c", 0.1641, 0.8359, 0.6609], ["O", "2a", 0, 0, 0.0473], ["O", "2b", "1/3", "2/3", 0.7789], ["O", "6c", 0.1661, 0.8339, 0.267], ["O", "6c", 0.484, 0.516, 0.5357]], "relaxed_in": "r²SCAN", "starting_structure": "a calculated one from the Materials Project"}, "ground_state": {"method": "r²SCAN", "program": "dft", "energy_above_hull_meV_per_atom": 84, "magnetic_order": "none"}, "notes_on_the_results": {"notes": ["The remaining notes are on the crystal's structure and ground state.", "Learned potentials relaxed some other structures of this formula and put them higher, and DFT didn't calculate them, so one may still be lower."]}, "run_times": {"this_property": ["r²SCAN single point with electric field gradients (26 atoms, 144 k-points): 30 s on 4 vCPUs (AMD EPYC)."]}}